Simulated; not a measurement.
{"formula": "CsAgPdF6", "space_group": "P312", "property": "spin–orbit splittings at the band edges", "method": {"name": "r²SCAN with spin–orbit coupling", "program": "dft", "known_error": "In our tests on 11 semiconductors with no atom heavier than tellurium, r²SCAN's split-off energies were typically 5% under the measured ones (in Carrier and Wei, arXiv:cond-mat/0403409), while its gaps are usually too narrow, and its spin splittings have had only one test against measurement (Sakano et al., arXiv:1205.3005)."}, "notes": ["The bands, and so the gap, were made self-consistent with spin–orbit coupling, with no atom moved.", "Coordinates of k are in the reciprocal axes of the conventional cell.", "The remaining notes are on the crystal's structure and ground state.", "r²SCAN puts Cu's and Ag's filled d levels too high, so such a compound's gap is typically 1 to 2 eV too narrow, and can close."], "values": {"r²SCAN_gap_without_the_coupling_eV": 1.59, "r²SCAN_gap_with_the_coupling_eV": 1.5, "valence_top_at": "near k = (0, 0, 0.08)", "conduction_bottom_at": "near k = (0.67, −0.33, 0.04)", "valence_spin_splitting_meV": 3, "valence_spin_splitting_coefficient_α_eV_Å": "under 0.05", "conduction_spin_splitting_meV": 13}, "structure": {"cell": {"a": 5.978, "c": 6.052}, "sites": [["Cs", "1a", 0, 0, 0], ["Ag", "1d", "1/3", "2/3", 0.5], ["Pd", "1f", "2/3", "1/3", 0.5], ["F", "6l", 0.4051, 0.0618, 0.678]], "relaxed_in": "r²SCAN", "starting_structure": "a calculated one from the Alexandria database"}, "ground_state": {"method": "r²SCAN", "program": "dft", "energy_above_hull_meV_per_atom": 39, "magnetic_order": "none"}, "notes_on_the_results": {"notes": ["Without the coupling, neither edge is a threefold level that lies clear of the other bands, so no split-off energy is given.", "Spins at the valence edge: the band's two branches lie 3.1 meV apart. The edge lies 0.086 Å⁻¹ from Γ, where time reversal makes them meet, and under 1 meV higher than the band there. Near Γ they have no splitting that is linear in k, or one with a coefficient under 0.05 eV Å. The fit gives about 0.018, which is too small to be resolved here.", "Spins at the conduction edge: the band's two branches lie 13 meV apart, with their spins along [0 0 1]. The edge is a valley away from the k-points at which time reversal makes them meet, so it has no linear coefficient. Of such points the band comes nearest to the edge at L, 77 meV higher, near which its branches part by 2αk, with α of 0.06 eV Å along [0 3 −1] and next to nothing across it."]}, "run_times": {"this_property": ["r²SCAN+SOC single point with band energies (9 atoms, 4×4×4 k-mesh, with a search for the band edges over many further k-points): 31 s on 16 vCPUs (Intel Xeon)."]}}